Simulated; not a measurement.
{"formula": "PtCuAg2", "space_group": "Pmm2", "property": "Bader charges", "method": {"name": "r²SCAN, with Bader's analysis of the density", "program": "our DFT code", "known_error": "In our tests on over 100 crystals, our DFT code's and VASP's mean charges of an element differed by 0.01 e in the median, and by about 0.3 e at most, in perchlorates, where our DFT code's match a calculation with all the electrons."}, "notes": ["Sites are numbered by element in the order of the structure's list, and are given only where an element's atoms differ by 0.05 e or more.", "A Bader charge is not an oxidation state: in a salt it's usually smaller, and in an alloy it also counts how the atoms share the space.", "Our own script averages the atoms' charges, and gives any maximum of the density on a bond between two like atoms of a non-metal or metalloid to those atoms.", "Electrons between the atoms, as in an electride, count as an atom's unless the density has a maximum there.", "The values leave out spin–orbit coupling."], "values": {"mean_charges_e": {"Pt": -0.47, "Cu": 0.29, "Ag": 0.09}, "charges_of_unlike_sites_e": {"Ag1": 0.05, "Ag2": 0.12}, "mean_basin_volumes_Å3": {"Pt": 18.3, "Cu": 11.7, "Ag": 15.7}}, "structure": {"cell": {"a": 2.832, "b": 3.749, "c": 5.788}, "sites": [["Pt", "1a", 0, 0, 0], ["Cu", "1d", 0.5, 0.5, 0.2121], ["Ag", "1a", 0, 0, 0.4698], ["Ag", "1d", 0.5, 0.5, 0.7339]], "relaxed_in": "r²SCAN", "starting_structure": "a calculated one from the Alexandria database"}, "ground_state": {"method": "r²SCAN", "program": "our DFT code", "energy_above_hull_meV_per_atom": 83, "magnetic_order": "none"}, "run_times": {"this_property": ["Our DFT code, r²SCAN single point with Bader charges (4 atoms, 3,328 k-points): 92 s on 4 vCPUs (Intel Xeon)."]}}